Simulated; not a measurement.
{"formula": "AgAuZn", "space_group": "P-6m2", "property": "Mössbauer parameters", "of": {"nucleus": "197Au"}, "method": {"name": "r²SCAN", "program": "dft", "known_error": "Those of linear gold(I) were 11 to 38% too small, and those of square-planar gold(III) up to 1.9 mm/s off, most of all where the measured one is near zero."}, "notes": ["Spin–orbit coupling is left out, which can move the gradients at and beside Au. In our tests it moved some heavy elements' by next to nothing, and Bi's in Bi₂Se₃ by over half."], "caution": "The crystal's structure or ground state is in some doubt; see the notes after the results.", "structure": {"cell": {"a": 4.453, "c": 2.888}, "sites": [["Ag", "1a", 0, 0, 0], ["Au", "1d", "1/3", "2/3", 0.5], ["Zn", "1f", "2/3", "1/3", 0.5]], "relaxed_in": "r²SCAN", "starting_structure": "a calculated one from the Alexandria database"}, "values": {"sites": {"Au": {"isomer_shift_mm_per_s": null, "quadrupole_splitting_mm_per_s": -0.42, "Vzz_1e21_V_per_m2": -3.99, "asymmetry": 0, "Vzz_axis": "along c"}}}, "ground_state": {"method": "r²SCAN", "program": "dft", "energy_above_hull_meV_per_atom": 48, "magnetic_order": "none"}, "notes_on_the_results": {"notes": ["The parameters are for atoms at rest. Velocities are for the γ ray of 77.3 keV. The splitting has the sign of eQVzz, for the ground level's tabulated quadrupole moment Q of +547 mb (Stone, IAEA, INDC(NDS)-0833, 2021).", "At Au the isomer shift comes out as +1.87 mm/s.", "By Löwdin's projections in the DFT code, Au's d orbitals hold 9.78 electrons, and dxy + dx²−y² − (dxz + dyz)/2 − dz² is −0.02, with z along the axis of Vzz. These counts move charge from anions to cations, so they compare only between sites with like neighbours, and to about 0.03 electron. A positive imbalance makes Vzz more positive, but uneven p orbitals, which aren't counted, often outweigh it.", "The isomer shift is against a source in Pt, from the density at the nucleus by a straight line that is fitted to the measured shifts of 12 sites. It misses those by nearly a fifth of their range, so the shift isn't given as a value.", "The remaining notes are on the crystal's structure and ground state.", "The crystal's relaxation began in space group P3m1 with 3 atoms in the primitive cell, and ended within 0.03 Å of the higher symmetry of space group P-6m2.", "The crystal lies 48 meV per atom above another structure of this formula, one built by analogy with a form of CeAuZn, in space group P6_3/mmc."]}, "run_times": {"this_property": ["r²SCAN single point with electric field gradients (3 atoms, 24,375 k-points): 2.0 min on 4 vCPUs (Intel Xeon).", "r²SCAN single point with electric field gradients on a coarser k-mesh as a check (3 atoms, 7,776 k-points): 35 s on 4 vCPUs (Intel Xeon).", "r²SCAN single point (3 atoms, 4,608 k-points): 44 s on 4 vCPUs (Intel Xeon).", "Together these used 13 vCPU-minutes."]}}